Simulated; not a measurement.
{"material": "TiRe on 4H-SiC(0001)", "family": "contacts to silicon carbide", "design": {"semiconductor": "4H-SiC", "face": "(0001)", "contact": "TiRe"}, "name": "TiRe on 4H-SiC(0001)", "semiconductor": "4H-SiC", "semiconductor_face": "(0001)", "contact": "TiRe", "contact_structure": "relaxed from COD 1523516", "contact_space_group": "Pm-3m", "spin": "none, so any magnetic order is left out", "terminating_element": null, "segregated_element": null, "method": "Periodic cells of alternating semiconductor and contact, each with two interfaces and its own orientation of the contact, which takes the strain. The learned potential PET-MAD chose each cell's endings and arrangement. Our DFT code then relaxed all but the semiconductor's middle in r²SCAN (PAW, 480 eV). A barrier joins r²SCAN's Fermi level to the bulk's HSE06 band edges through the electrostatic potential in that middle, with spin–orbit coupling in the valence edge. It is the named face's, and the interface energy is the mean of that face's and the opposite one's. The interface energy is against the bulk semiconductor and the strained contact, whose strain energy is the learned potential's, at the chemical potentials given, which are in the middle of any range that is left free, and against the pure element for any added atoms. That with no reservoir has each cell at the potentials that favour it least, of those that the two crystals allow. A relaxation has settled once its forces are under 0.12 eV/Å and the next step promises under 0.03 eV, or once they are under 0.35 eV/Å and two steps have gained under 0.03 eV.", "check_against_measurements": {"summary": "This method failed its comparison with measurements on such contacts. Against 8 published barriers of cleanly laid or reacted contacts on bare 6H-SiC, it was 0.39 eV off (root mean square), and 0.18 eV too high on average. Seven more, on oxygen-covered 3C-SiC, were 0.71 eV too low. Over all 15, the difference between two contacts was 0.51 eV off, which is worse than the 0.41 eV of predicting none, and had the right sign in only 12 of 23 pairs that differ by 0.2 eV or more. Most compounds, and interface energies, are unchecked. The calculated gaps are 0.11 to 0.14 eV under the measured ones in Hara's thesis (Kyoto University). So these values are this method's, and aren't known to be a real contact's.", "properties": {}}, "notes": ["with one cell, the barrier is that of the arrangement found, and another search could give a different one", "on this polar face the barrier is rough, as the potential's slope in the semiconductor's middle is followed in a straight line to the face", "every interface is clean and at 0 K; the search lets the outer 3 to 4 Å of each crystal mix, which for a reactive metal can take up most or all of the contact, as that may be only 11 Å thick", "the search is short and can miss the lowest arrangement, and the barriers have no image lowering or band bending", "the k-mesh is shifted to leave out the zone's centre, so states at a band's very edge aren't sampled; a negative barrier means that the Fermi level lies in the band, and its size is rough", "VASP supplied the band edges' small steps from the k-mesh to the true extrema, and the spin–orbit shift", "the search could add or remove outer atoms, so the element that meets the contact needn't be the one that usually ends this face"], "electron_barrier_eV": 1.49, "hole_barrier_eV": 1.64, "hse06_band_gap_eV": 3.14, "interface_energy_J_per_m2": 1.63, "interface_energy_with_no_reservoir_J_per_m2": 2.09, "values_are": "means over the cells", "cells_without_a_result": 0, "barrier_standard_error_eV": 0.27, "barrier_standard_error_is": "from the 0.27 eV by which such a contact's cells usually scatter", "chemical_potentials_against_the_elements_eV": {"Si": -0.36, "C": -0.36, "Ti": -0.44, "Re": -0.44}, "cells": [{"contact_face": "(111)", "contact_strains_percent": [5.1, 5.1], "area_angstrom2": 73.7, "formula": "C72Re28Si78Ti33", "electron_barrier_eV": 1.49, "hole_barrier_eV": 1.64, "interface_energy_J_per_m2": 1.63, "rough_electron_barrier_at_the_opposite_face_eV": 1.38, "k_mesh": [4, 4, 1], "largest_force_eV_per_angstrom": 0.08, "relaxation_settled": true, "thickest_mixed_layer_angstrom": 0.8, "contact_atoms": 61, "contact_atoms_over_3.6_angstrom_from_the_semiconductors": 39, "structure_from_the_learned_potential": {"lattice_angstrom": [[9.227, 0.0, 0.0], [-4.614, 7.991, 0.0], [2.296, -2.224, 34.744]], "species": ["Re", "Re", "Re", "Re", "Ti", "Ti", "Ti", "Ti", "Re", "Re", "Re", "Re", "Ti", "Ti", "Ti", "Ti", "Si", "Si", "Si", "Si", "Si", "Si", "Ti", "C", "C", "C", "C", "C", "C", "C", "C", "C", "Si", "Si", "Si", "Si", "Si", "Si", "Si", "Si", "Si", "C", "C", "C", "C", "C", "C", "C", "C", "C", "Si", "Si", "Si", "Si", "Si", "Si", "Si", "Si", "Si", "C", "C", "C", "C", "C", "C", "C", "C", "C", "Si", "Si", "Si", "Si", "Si", "Si", "Si", "Si", "Si", "C", "C", "C", "C", "C", "C", "C", "C", "C", "Si", "Si", "Si", "Si", "Si", "Si", "Si", "Si", "Si", "C", "C", "C", "C", "C", "C", "C", "C", "C", "Si", "Si", "Si", "Si", "Si", "Si", "Si", "Si", "Si", "C", "C", "C", "C", "C", "C", "C", "C", "C", "Si", "Si", "Si", "Si", "Si", "Si", "Si", "Si", "Si", "C", "C", "C", "C", "C", "C", "C", "C", "C", "Si", "Si", "Si", "Si", "Si", "Si", "Si", "Si", "Si", "Si", "C", "C", "C", "C", "C", "C", "C", "C", "C", "Si", "Si", "Si", "Si", "Si", "Si", "Si", "Si", "Ti", "Ti", "Ti", "Ti", "Re", "Re", "Re", "Re", "Ti", "Ti", "Ti", "Ti", "Re", "Re", "Re", "Re", "Ti", "Ti", "Ti", "Ti", "Re", "Re", "Re", "Re", "Ti", "Ti", "Ti", "Ti", "Re", "Re", "Re", "Re", "Ti", "Ti", "Ti", "Ti", "Re", "Re", "Re", "Re", "Ti", "Ti", "Ti", "Ti"], "cartesian_positions_angstrom": [[6.152, -0.005, -13.234], [1.54, 0.006, -13.12], [-0.756, 3.986, -13.12], [3.835, 3.986, -13.129], [-0.761, 6.66, -12.483], [3.842, 6.657, -12.477], [6.15, 2.658, -12.477], [1.545, 2.663, -12.277], [-3.071, 5.327, -11.518], [3.978, 1.251, -11.424], [1.539, 5.484, -11.423], [8.321, 1.249, -11.416], [6.147, -0.003, -10.772], [-0.865, 4.049, -10.613], [3.941, 4.051, -10.619], [-3.075, 7.877, -10.615], [-0.524, 6.794, -9.904], [3.594, 6.801, -9.903], [6.152, 2.376, -9.902], [0.333, 1.966, -9.553], [1.539, 4.057, -9.554], [2.746, 1.967, -9.554], [-3.076, 5.326, -9.105], [-0.013, 7.094, -7.986], [3.088, 7.094, -7.985], [6.15, 1.789, -7.984], [4.625, 4.445, -7.895], [-3.077, 7.088, -7.895], [-1.55, 4.445, -7.896], [3.062, 1.782, -7.746], [0.013, 1.781, -7.745], [1.538, 4.423, -7.745], [4.625, 0.878, -7.329], [1.538, 6.228, -7.329], [7.676, 0.879, -7.329], [4.572, 6.237, -7.222], [-1.497, 6.237, -7.222], [6.151, 3.503, -7.222], [-0.036, 3.57, -7.192], [3.11, 3.57, -7.191], [1.537, 0.845, -7.191], [1.538, 6.23, -5.396], [4.627, 0.879, -5.397], [3.089, 3.558, -5.316], [4.609, 6.218, -5.339], [7.677, 0.88, -5.396], [6.152, 3.546, -5.339], [-1.533, 6.217, -5.339], [1.538, 0.872, -5.317], [-0.013, 3.558, -5.316], [3.063, 7.11, -4.733], [6.152, 1.761, -4.733], [4.616, 4.44, -4.711], [-3.076, 7.1, -4.711], [-0.01, 1.769, -4.729], [-1.539, 4.44, -4.711], [0.012, 7.109, -4.733], [3.086, 1.769, -4.729], [1.538, 4.45, -4.729], [3.076, 7.103, -2.836], [6.152, 1.776, -2.836], [4.614, 4.44, -2.836], [-3.076, 7.103, -2.836], [0.0, 1.776, -2.836], [-1.538, 4.44, -2.836], [0.0, 7.103, -2.836], [3.076, 1.776, -2.836], [1.538, 4.44, -2.836], [0.0, 0.0, -2.205], [7.69, 2.664, -2.205], [6.152, 5.327, -2.205], [-1.538, 7.991, -2.205], [1.538, 2.664, -2.205], [0.0, 5.327, -2.205], [1.538, 7.991, -2.205], [4.614, 2.664, -2.205], [3.076, 5.327, -2.205], [0.0, 0.0, -0.312], [7.69, 2.664, -0.312], [6.152, 5.327, -0.312], [-1.538, 7.991, -0.312], [1.538, 2.664, -0.312], [0.0, 5.327, -0.312], [1.538, 7.991, -0.312], [4.614, 2.664, -0.312], [3.076, 5.327, -0.312], [3.076, 7.103, 0.312], [6.152, 1.776, 0.312], [4.614, 4.44, 0.312], [-3.076, 7.103, 0.312], [0.0, 1.776, 0.312], [-1.538, 4.44, 0.312], [0.0, 7.103, 0.312], [3.076, 1.776, 0.312], [1.538, 4.44, 0.312], [3.076, 7.103, 2.199], [6.152, 1.776, 2.199], [4.614, 4.44, 2.199], [-3.076, 7.103, 2.199], [0.0, 1.776, 2.199], [-1.538, 4.44, 2.199], [0.0, 7.103, 2.199], [3.076, 1.776, 2.199], [1.538, 4.44, 2.199], [1.538, 6.215, 2.83], [4.614, 0.888, 2.83], [3.076, 3.552, 2.83], [4.614, 6.215, 2.83], [7.69, 0.888, 2.83], [6.152, 3.552, 2.83], [-1.538, 6.215, 2.83], [1.538, 0.888, 2.83], [0.0, 3.552, 2.83], [1.538, 6.219, 4.754], [4.613, 0.888, 4.709], [3.078, 3.552, 4.754], [4.626, 6.224, 4.742], [7.692, 0.889, 4.709], [6.153, 3.556, 4.709], [-1.549, 6.224, 4.742], [1.539, 0.876, 4.742], [-0.001, 3.552, 4.754], [3.093, 7.119, 5.34], [6.152, 1.778, 5.3], [4.635, 4.448, 5.341], [-3.075, 7.104, 5.421], [-0.003, 1.756, 5.34], [-1.558, 4.448, 5.341], [-0.016, 7.119, 5.34], [3.081, 1.756, 5.341], [1.538, 4.441, 5.355], [6.153, 1.778, 7.155], [3.098, 7.138, 7.23], [-0.016, 1.742, 7.231], [-0.021, 7.138, 7.231], [4.654, 4.444, 7.231], [3.094, 1.741, 7.232], [-1.576, 4.444, 7.231], [1.538, 4.441, 7.336], [-3.076, 7.104, 7.392], [3.176, 5.388, 7.786], [-0.099, 5.388, 7.787], [1.538, 2.55, 7.788], [6.152, 0.026, 7.804], [7.67, 2.654, 7.804], [4.635, 2.653, 7.806], [9.212, 0.01, 8.013], [6.152, 5.311, 8.014], [-1.522, 8.001, 8.013], [1.539, 4.442, 9.437], [6.151, 0.037, 9.639], [7.659, 2.648, 9.64], [4.646, 2.648, 9.642], [3.089, 5.338, 9.678], [-0.012, 5.337, 9.682], [1.537, 2.651, 9.683], [9.175, 0.03, 9.985], [3.125, 0.03, 9.986], [6.15, 5.271, 9.986], [6.153, 1.776, 10.409], [0.2, 7.034, 10.463], [2.873, 7.031, 10.463], [-1.374, 4.304, 10.463], [3.113, 1.987, 10.464], [-0.037, 1.986, 10.463], [4.448, 4.304, 10.465], [-3.076, 7.106, 10.671], [1.529, 4.442, 12.05], [6.151, 4.717, 12.279], [3.61, 0.311, 12.285], [8.692, 0.31, 12.28], [1.533, 7.138, 12.732], [3.866, 3.095, 12.734], [-0.804, 3.091, 12.734], [-3.078, 7.106, 13.14], [6.145, 1.777, 13.656], [1.533, 1.81, 13.803], [3.81, 5.753, 13.795], [-0.743, 5.755, 13.804], [1.532, 4.438, 14.508], [3.868, 0.458, 14.686], [6.145, 4.404, 14.673], [8.42, 0.458, 14.674], [-0.772, 3.106, 15.476], [-3.079, 7.102, 15.671], [3.834, 3.104, 15.48], [1.529, 7.097, 15.482], [1.532, 1.792, 16.354], [-0.757, 5.758, 16.353], [6.14, 1.77, 16.293], [3.818, 5.756, 16.329], [6.145, 4.41, 17.221], [8.43, 0.452, 17.222], [1.528, 4.433, 17.202], [3.855, 0.449, 17.248], [-0.775, 3.103, 18.06], [-3.078, 7.1, 18.131], [3.832, 3.095, 18.068], [1.522, 7.097, 18.069], [3.83, 5.76, 18.915], [6.134, 1.764, 18.936], [-0.772, 5.77, 18.956], [1.538, 1.77, 18.956], [6.144, 4.429, 19.795], [8.448, 0.438, 19.797], [1.529, 4.431, 19.785], [3.838, 0.437, 19.918], [1.525, 7.101, 20.645], [3.838, 3.094, 20.645], [-3.078, 7.1, 20.671], [-0.78, 3.1, 20.599]]}, "structure_relaxed_in_r2scan": {"lattice_angstrom": [[9.227, 0.0, 0.0], [-4.614, 7.991, 0.0], [2.364, -2.253, 34.829]], "species": ["Re", "Re", "Re", "Re", "Ti", "Ti", "Ti", "Ti", "Re", "Re", "Re", "Re", "Ti", "Ti", "Ti", "Ti", "Si", "Si", "Si", "Si", "Si", "Si", "Ti", "C", "C", "C", "C", "C", "C", "C", "C", "C", "Si", "Si", "Si", "Si", "Si", "Si", "Si", "Si", "Si", "C", "C", "C", "C", "C", "C", "C", "C", "C", "Si", "Si", "Si", "Si", "Si", "Si", "Si", "Si", "Si", "C", "C", "C", "C", "C", "C", "C", "C", "C", "Si", "Si", "Si", "Si", "Si", "Si", "Si", "Si", "Si", "C", "C", "C", "C", "C", "C", "C", "C", "C", "Si", "Si", "Si", "Si", "Si", "Si", "Si", "Si", "Si", "C", "C", "C", "C", "C", "C", "C", "C", "C", "Si", "Si", "Si", "Si", "Si", "Si", "Si", "Si", "Si", "C", "C", "C", "C", "C", "C", "C", "C", "C", "Si", "Si", "Si", "Si", "Si", "Si", "Si", "Si", "Si", "C", "C", "C", "C", "C", "C", "C", "C", "C", "Si", "Si", "Si", "Si", "Si", "Si", "Si", "Si", "Si", "Si", "C", "C", "C", "C", "C", "C", "C", "C", "C", "Si", "Si", "Si", "Si", "Si", "Si", "Si", "Si", "Ti", "Ti", "Ti", "Ti", "Re", "Re", "Re", "Re", "Ti", "Ti", "Ti", "Ti", "Re", "Re", "Re", "Re", "Ti", "Ti", "Ti", "Ti", "Re", "Re", "Re", "Re", "Ti", "Ti", "Ti", "Ti", "Re", "Re", "Re", "Re", "Ti", "Ti", "Ti", "Ti", "Re", "Re", "Re", "Re", "Ti", "Ti", "Ti", "Ti"], "cartesian_positions_angstrom": [[6.141, 0.001, -13.295], [1.536, -0.024, -13.14], [-0.801, 4.012, -13.144], [3.858, 4.007, -13.148], [-0.768, 6.658, -12.479], [3.839, 6.654, -12.49], [6.149, 2.662, -12.484], [1.537, 2.663, -12.349], [-3.082, 5.325, -11.522], [3.961, 1.262, -11.413], [1.535, 5.461, -11.418], [8.335, 1.26, -11.411], [6.147, -0.006, -10.936], [-0.852, 4.04, -10.639], [3.925, 4.036, -10.64], [-3.075, 7.897, -10.636], [-0.474, 6.82, -9.905], [3.557, 6.833, -9.911], [6.163, 2.316, -9.909], [0.343, 1.974, -9.554], [1.537, 4.041, -9.555], [2.729, 1.974, -9.555], [-3.076, 5.327, -9.096], [-0.024, 7.087, -7.986], [3.102, 7.087, -7.987], [6.153, 1.803, -7.986], [4.621, 4.442, -7.904], [-3.075, 7.094, -7.902], [-1.546, 4.442, -7.901], [3.063, 1.782, -7.746], [0.014, 1.782, -7.744], [1.538, 4.423, -7.745], [4.622, 0.882, -7.335], [1.539, 6.223, -7.334], [7.683, 0.882, -7.333], [4.576, 6.236, -7.223], [-1.5, 6.235, -7.222], [6.152, 3.506, -7.223], [-0.028, 3.567, -7.188], [3.105, 3.567, -7.19], [1.538, 0.854, -7.189], [1.539, 6.23, -5.396], [4.628, 0.879, -5.397], [3.088, 3.557, -5.313], [4.612, 6.216, -5.339], [7.677, 0.879, -5.396], [6.152, 3.547, -5.339], [-1.534, 6.216, -5.338], [1.539, 0.874, -5.312], [-0.01, 3.557, -5.312], [3.063, 7.11, -4.735], [6.152, 1.76, -4.735], [4.614, 4.438, -4.711], [-3.075, 7.103, -4.711], [-0.01, 1.769, -4.728], [-1.537, 4.438, -4.71], [0.014, 7.11, -4.735], [3.087, 1.769, -4.728], [1.538, 4.451, -4.728], [3.076, 7.103, -2.836], [6.152, 1.776, -2.836], [4.614, 4.44, -2.836], [-3.076, 7.103, -2.836], [0.0, 1.776, -2.836], [-1.538, 4.44, -2.836], [0.0, 7.103, -2.836], [3.076, 1.776, -2.836], [1.538, 4.44, -2.836], [0.0, 0.0, -2.205], [7.69, 2.664, -2.205], [6.152, 5.327, -2.205], [-1.538, 7.991, -2.205], [1.538, 2.664, -2.205], [0.0, 5.327, -2.205], [1.538, 7.991, -2.205], [4.614, 2.664, -2.205], [3.076, 5.327, -2.205], [0.0, 0.0, -0.312], [7.69, 2.664, -0.312], [6.152, 5.327, -0.312], [-1.538, 7.991, -0.312], [1.538, 2.664, -0.312], [0.0, 5.327, -0.312], [1.538, 7.991, -0.312], [4.614, 2.664, -0.312], [3.076, 5.327, -0.312], [3.076, 7.103, 0.312], [6.152, 1.776, 0.312], [4.614, 4.44, 0.312], [-3.076, 7.103, 0.312], [0.0, 1.776, 0.312], [-1.538, 4.44, 0.312], [0.0, 7.103, 0.312], [3.076, 1.776, 0.312], [1.538, 4.44, 0.312], [3.076, 7.103, 2.199], [6.152, 1.776, 2.199], [4.614, 4.44, 2.199], [-3.076, 7.103, 2.199], [0.0, 1.776, 2.199], [-1.538, 4.44, 2.199], [0.0, 7.103, 2.199], [3.076, 1.776, 2.199], [1.538, 4.44, 2.199], [1.538, 6.215, 2.83], [4.614, 0.888, 2.83], [3.076, 3.552, 2.83], [4.614, 6.215, 2.83], [7.69, 0.888, 2.83], [6.152, 3.552, 2.83], [-1.538, 6.215, 2.83], [1.538, 0.888, 2.83], [0.0, 3.552, 2.83], [1.536, 6.224, 4.728], [4.611, 0.888, 4.708], [3.081, 3.549, 4.728], [4.621, 6.222, 4.736], [7.689, 0.888, 4.707], [6.15, 3.554, 4.707], [-1.55, 6.222, 4.737], [1.536, 0.878, 4.736], [-0.008, 3.549, 4.728], [3.084, 7.115, 5.346], [6.15, 1.777, 5.314], [4.627, 4.445, 5.347], [-3.079, 7.104, 5.412], [-0.007, 1.762, 5.346], [-1.556, 4.445, 5.346], [-0.014, 7.115, 5.346], [3.078, 1.762, 5.346], [1.536, 4.44, 5.329], [6.148, 1.778, 7.175], [3.087, 7.124, 7.233], [-0.013, 1.755, 7.233], [-0.021, 7.124, 7.233], [4.634, 4.446, 7.234], [3.08, 1.755, 7.234], [-1.567, 4.446, 7.233], [1.534, 4.441, 7.202], [-3.081, 7.106, 7.383], [3.092, 5.342, 7.8], [-0.026, 5.342, 7.799], [1.533, 2.641, 7.8], [6.146, 0.015, 7.814], [7.673, 2.66, 7.814], [4.622, 2.659, 7.815], [9.204, 0.013, 7.994], [6.147, 5.31, 7.993], [-1.526, 8.003, 7.994], [1.53, 4.443, 10.088], [6.144, 0.027, 9.666], [7.661, 2.656, 9.667], [4.63, 2.653, 9.668], [3.089, 5.342, 9.655], [-0.028, 5.343, 9.654], [1.531, 2.643, 9.655], [9.173, 0.031, 10.004], [3.114, 0.03, 10.004], [6.144, 5.279, 10.002], [6.148, 1.776, 10.412], [0.17, 7.017, 10.465], [2.889, 7.016, 10.463], [-1.379, 4.335, 10.463], [3.08, 1.975, 10.459], [-0.018, 1.979, 10.462], [4.442, 4.335, 10.459], [-3.086, 7.108, 10.693], [1.53, 4.439, 12.496], [6.142, 4.719, 12.302], [3.592, 0.311, 12.304], [8.678, 0.317, 12.303], [1.525, 7.165, 12.784], [3.888, 3.077, 12.782], [-0.827, 3.083, 12.784], [-3.084, 7.105, 13.173], [6.135, 1.782, 13.764], [1.522, 1.767, 13.895], [3.842, 5.782, 13.881], [-0.784, 5.778, 13.895], [1.538, 4.43, 14.822], [3.848, 0.444, 14.738], [6.148, 4.427, 14.728], [8.448, 0.445, 14.73], [-0.804, 3.091, 15.548], [-3.07, 7.098, 15.708], [3.861, 3.091, 15.553], [1.534, 7.133, 15.547], [1.547, 1.783, 16.448], [-0.732, 5.748, 16.447], [6.161, 1.765, 16.397], [3.838, 5.753, 16.419], [6.166, 4.415, 17.292], [8.465, 0.431, 17.299], [1.554, 4.429, 17.338], [3.872, 0.433, 17.315], [-0.756, 3.088, 18.137], [-3.049, 7.089, 18.193], [3.877, 3.08, 18.15], [1.55, 7.099, 18.147], [3.875, 5.743, 18.977], [6.184, 1.744, 19.017], [-0.725, 5.751, 19.04], [1.584, 1.752, 19.033], [6.195, 4.411, 19.857], [8.502, 0.419, 19.862], [1.574, 4.413, 19.87], [3.888, 0.414, 19.953], [1.58, 7.082, 20.713], [3.902, 3.058, 20.712], [-3.014, 7.078, 20.732], [-0.721, 3.071, 20.679]]}}], "notes_on_the_results": {"notes": ["the search could add or remove atoms at the chemical potentials given, as if from a reservoir, and the interface energy includes what that gained; had the two crystals been their only source, with pure elements left over, the same cells would give 2.09 J/m², or less if those elements reacted in turn"]}, "run_times": ["structure search with the learned potential PET-MAD (211 atoms): 1,006 s on 16 vCPUs (AMD EPYC).", "r²SCAN relaxation in our DFT code (211 atoms): 403 s on 16 vCPUs (AMD EPYC).", "r²SCAN single point in our DFT code (211 atoms): 1,241 s on 16 vCPUs (AMD EPYC)."]}